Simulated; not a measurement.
{"case": "Al in place of Si at the interface of NiSi(101) on Si(111)", "method": "The results below are calculated by density functional theory, and not measured. Each follows the name of its functional. The learned potential PET-MAD relaxed 268 starting structures. From its lowest and displacements of the best, r²SCAN in our DFT code (PAW, 500 eV, Gaussian smearing of 0.1 eV) relaxed 23 to 0.02 eV/Å on a shifted 3×3 k-mesh, and gave the listed sites' values on 6×6. The slab has a dipole correction. Its two ends are held, at the distance that PET-MAD's relaxation or else the clean cell gave, unless r²SCAN's stress across it was over 0.3 GPa and so reset that. HSE06, also in our DFT code, ran on the whole cell at r²SCAN's structures. Its value is its difference from r²SCAN on 4×4, added to r²SCAN's. Taking that on 3×3 instead moves the energies and shifts that are given by up to 0.02 eV. For 4 of HSE06's sites our DFT code warned that a state with a gap or unpaired electrons might lie lower, which wasn't pursued. Band edges are the bulk crystal's in the same functional, placed in the cell by the potential at its atoms. For the lower density, only each region's lowest site, and any undistorted rival of a distorted one, were relaxed again by r²SCAN in a wider cell, with spin where they had it and values on 3×3. The meshes leave a change of under about 0.03 eV between the densities unresolved. A site has spin only where a moment is given. Nothing has spin–orbit coupling.", "check_against_measurements": "This method failed its check against measurements: r²SCAN missed 14 segregation and partition energies at silicides and germanides by 0.46 eV (root mean square), against 0.28 eV for guessing zero, though nearly all of those rest on one study each and about half weren't at equilibrium. Its shifts at the lowest site missed 22 measured changes in the effective barrier, mostly at unknown densities of dopant, by 0.26 eV, against 0.29 eV for guessing no change, and had the right sign for only 11 of the 15 that were 0.1 eV or more. No measurement tested the segregation energy from the semiconductor's interior, which site is lowest, the barriers themselves, or any value in HSE06 or at the lower density.", "numerical_checks": "In 24 cases at contacts, r²SCAN single points in VASP came within 0.08 eV of our DFT code's for one segregation energy each and any shift, and a finer k-mesh moved those by up to 0.04 eV. A longer search found no lower site for that energy but for a form of Se in Si that only a dense sheet can take. A slab thinner by a fifth moved four dopants' energies at one contact by up to 0.07 eV from the semiconductor's interior and 0.13 eV from the metal's.", "limits": "This is one ordered interface at 0 K, with one dopant atom in each cell. It has no steps, dislocations, vacancies, clusters or second phases, which can dominate a real sample, and nothing tests whether so much of the dopant would dissolve.", "interface": "Calculated figures here are r²SCAN's, unless another method is named. NiSi (MnP type, space group Pnma, with a = 5.11, b = 3.35 and c = 5.57 Å before straining) is laid with its (101) face on Si(111), and its [1 0 −1] direction along the semiconductor's [1 0 −1]. The semiconductor has r²SCAN's own lattice, and the contact is strained to fit it, by +1.9% along that direction and −0.4% across it. That leaves it under a mean tension of 2.4 GPa, which a relaxed film lacks. That stress lowers a dopant's energy inside the contact by about 0.08 eV for each 5 Å³ that it adds, and does the opposite for one that shrinks the crystal. This orientation was picked because it fits a small cell, and needn't be the one in which a real film grows. The Si ends in a plane of 4 Si. The next plane has 4 Si, and the one over it 4 Ni and 2 Si. At the interface, 3 Si lie off the contact's own sites, and are counted with it. The bonds from the semiconductor to the contact, up to 1.2 times the sum of the covalent radii, are 4 Si–Si of 2.31 to 2.40 Å. The slab has 29 Å of the semiconductor under 15 Å of the contact. The contact's far face is held on the strained crystal's sites, and is bare. Hydrogen closes every bond of the semiconductor's far face. The learned potential PET-MAD searched over where each crystal ends and how the two lie, with single atoms of Ni and Si added or removed, and r²SCAN relaxed 10 of its lowest structures. The lowest of those was taken. Short anneals with that potential then found no lower arrangement of the same atoms. The search may have missed a lower structure, and kept only abrupt ones, so any mixing or further reaction of the two crystals is left out. The structure wasn't compared with a measured one.", "definitions": "The segregation energy is that of the cell with Al on the lowest site found at the interface, less that with it on the lowest found in one side's interior, both in place of Si. It is negative where the dopant prefers the interface, which reaches from about 4.6 Å under the boundary to 3.5 Å over it. The boundary is the height at which Si, below, meets NiSi. The energies in sites count from that lowest site at the interface. Every cell is neutral and has one dopant, so in an interior too the dopants form a sheet. Its carriers can pass to the other side, 1 to 2 nm away, so that reference isn't a bulk crystal's at a set Fermi level. The shift is the doped cell's barrier for electrons less the clean cell's, from the electrostatic potential at the deep atoms of each side, so that it includes any band bending in the first 1 to 2 nm. The barrier for holes changes by as much the other way. A barrier lies between the Fermi level and a band edge of bulk Si, and is negative where the Fermi level is in that band. Al was also tried in place of Ni or as an interstitial, with DFT only where the potential put that near the lowest. Sites that replace different atoms are compared at the chemical potentials that the crystals Si and NiSi set.", "warnings": ["Some of these results are doubtful; see the notes after them."], "dopant_density_in_1e14_per_cm2": 1.95, "segregation_energy_eV": {"from the interior of Si": {"r2SCAN": -1.53, "HSE06": -1.72}, "from the interior of NiSi": {"r2SCAN": -0.31, "HSE06": -0.29}}, "electron_barrier_shift_eV": {"r2SCAN": 0.02, "HSE06": 0.03}, "lowest_site_at_the_interface": {"relaxed_in": "r2SCAN", "place": "the third atomic layer of NiSi", "sort": "in place of Si", "height_over_the_boundary_A": 3.1, "neighbours": "5 Ni at 2.39 to 2.57 Å and 1 Si at 2.55 Å", "replaces_atom": 105}, "partition_energy_eV": {"inside NiSi less inside Si": {"r2SCAN": -1.22, "HSE06": -1.42}}, "barriers_eV": {"r2SCAN": {"clean": {"for electrons": 0.39, "for holes": 0.39}, "doped": {"for electrons": 0.41, "for holes": 0.37}}, "HSE06": {"clean": {"for electrons": 0.52, "for holes": 0.64}, "doped": {"for electrons": 0.55, "for holes": 0.61}}}, "at_a_lower_density_in_r2SCAN": {"dopant_density_in_1e14_per_cm2": 0.97, "segregation_energy_eV": {"from the interior of Si": -1.48, "from the interior of NiSi": -0.3}, "electron_barrier_shift_eV": 0.02, "neighbours_at_the_interface": "5 Ni at 2.38 to 2.55 Å and 1 Si at 2.56 Å"}, "sites": [{"relaxed_in": "r2SCAN", "place": "the interior of Si", "sort": "in place of Si", "height_over_the_boundary_A": -14.5, "neighbours": "4 Si at 2.42 to 2.44 Å", "replaces_atom": 36, "counts_as_the_interface": false, "energy_eV": {"r2SCAN": 1.53, "HSE06": 1.72}, "raises_the_upper_ends_levels_against_the_lowers_by_eV": {"r2SCAN": -0.47}}, {"relaxed_in": "r2SCAN", "place": "the sixth atomic layer of Si", "sort": "in place of Si", "height_over_the_boundary_A": -8.2, "neighbours": "4 Si at 2.42 to 2.44 Å", "replaces_atom": 58, "counts_as_the_interface": false, "energy_eV": {"r2SCAN": 1.48}, "raises_the_upper_ends_levels_against_the_lowers_by_eV": {"r2SCAN": -0.41}}, {"relaxed_in": "r2SCAN", "place": "the third atomic layer of Si", "sort": "in place of Si", "height_over_the_boundary_A": -4.2, "neighbours": "4 Si at 2.43 to 2.47 Å", "replaces_atom": 79, "counts_as_the_interface": true, "energy_eV": {"r2SCAN": 1.27, "HSE06": 1.39}, "electron_barrier_shift_eV": {"r2SCAN": 0.38, "HSE06": 0.58}}, {"relaxed_in": "r2SCAN", "place": "the first atomic layer of Si", "sort": "in place of Si", "height_over_the_boundary_A": -1.1, "neighbours": "4 Si at 2.41 to 2.43 Å", "replaces_atom": 114, "counts_as_the_interface": true, "energy_eV": {"r2SCAN": 1.11}, "electron_barrier_shift_eV": {"r2SCAN": 0.36}}, {"relaxed_in": "r2SCAN", "place": "the first atomic layer of NiSi", "sort": "in place of Si", "height_over_the_boundary_A": 1.2, "neighbours": "3 Si at 2.45 to 2.61 Å and 3 Ni at 2.49 to 2.68 Å", "replaces_atom": 81, "counts_as_the_interface": true, "energy_eV": {"r2SCAN": 0.13, "HSE06": 0.14}, "electron_barrier_shift_eV": {"r2SCAN": 0.18, "HSE06": 0.21}}, {"relaxed_in": "r2SCAN", "place": "the second atomic layer of NiSi", "sort": "in place of Si", "height_over_the_boundary_A": 2.6, "neighbours": "4 Ni at 2.31 to 2.56 Å and 1 Si at 2.44 Å", "replaces_atom": 106, "counts_as_the_interface": true, "energy_eV": {"r2SCAN": 0.18}, "electron_barrier_shift_eV": {"r2SCAN": 0.01}}, {"relaxed_in": "r2SCAN", "place": "the second atomic layer of NiSi", "sort": "in place of Si", "height_over_the_boundary_A": 2.6, "neighbours": "4 Ni at 2.30 to 2.55 Å and 1 Si at 2.44 Å", "replaces_atom": 93, "counts_as_the_interface": true, "energy_eV": {"r2SCAN": 0.21}, "electron_barrier_shift_eV": {"r2SCAN": 0.03}}, {"relaxed_in": "r2SCAN", "place": "the third atomic layer of NiSi", "sort": "in place of Si", "height_over_the_boundary_A": 3.1, "neighbours": "5 Ni at 2.39 to 2.57 Å and 1 Si at 2.55 Å", "replaces_atom": 105, "counts_as_the_interface": true, "energy_eV": {"r2SCAN": 0.0, "HSE06": 0.0}, "electron_barrier_shift_eV": {"r2SCAN": 0.02, "HSE06": 0.03}}, {"relaxed_in": "r2SCAN", "place": "the interior of NiSi", "sort": "in place of Si", "height_over_the_boundary_A": 7.7, "neighbours": "6 Ni at 2.37 to 2.52 Å", "replaces_atom": 99, "counts_as_the_interface": false, "energy_eV": {"r2SCAN": 0.31, "HSE06": 0.29}}, {"relaxed_in": "r2SCAN", "place": "the interior of NiSi", "sort": "in place of Si", "height_over_the_boundary_A": 8.4, "neighbours": "6 Ni at 2.39 to 2.51 Å and 2 Si at 2.68 Å", "replaces_atom": 117, "counts_as_the_interface": false, "energy_eV": {"r2SCAN": 0.34}}], "change_in_an_electrons_potential_energy": {"about": "In r²SCAN, with the dopant on that lowest site: the median over the other atoms in slices of 4 Å, against the deep atoms of Si.", "height_over_the_boundary_A": [-30, -27, -23, -18, -14, -10, -6, -2, 2, 6, 10, 14, 16], "eV": [0.0, 0.0, 0.0, 0.0, 0.0, 0.0, 0.0, 0.0, 0.04, 0.0, -0.02, -0.02, -0.02]}, "structures": {"about": "Cartesian positions in Å, both relaxed in r²SCAN. The doped one has the lowest site at the interface, and began from PET-MAD's relaxed structure. Atoms count from 1.", "cell": [[0.0, 6.6678, 0.0], [-7.6993, 0.0, 0.0], [0.0, 0.0, 60.8106]], "boundary_z": 38.18, "held_atoms": [1, 2, 8, 9, 15, 16, 22, 23, 29, 30, 31, 32, 126, 127, 128, 129, 130, 131, 132, 133, 145, 146, 147, 148, 149, 150, 151, 152], "clean": ["Si -5.764 3.333 7.995", "Si -3.839 4.444 8.755", "Si -3.841 4.445 11.110", "Si -1.916 5.556 11.897", "Si -1.918 5.556 14.254", "Si -7.692 6.667 15.041", "Si -7.694 6.668 17.399", "Si -7.689 6.666 7.995", "Si -5.764 1.110 8.755", "Si -5.766 1.111 11.110", "Si -3.841 2.222 11.897", "Si -3.843 2.222 14.254", "Si -1.918 3.333 15.040", "Si -1.919 3.334 17.398", "Si -1.914 3.333 7.995", "Si -7.689 4.444 8.755", "Si -7.691 4.445 11.110", "Si -5.766 5.556 11.897", "Si -5.767 5.556 14.254", "Si -3.843 6.667 15.041", "Si -3.844 6.668 17.399", "Si -3.839 6.666 7.995", "Si -1.914 1.110 8.755", "Si -1.916 1.111 11.110", "Si -7.691 2.222 11.897", "Si -7.692 2.222 14.254", "Si -5.768 3.333 15.040", "Si -5.769 3.334 17.398", "H -5.764 3.333 6.500", "H -7.689 6.666 6.500", "H -1.914 3.333 6.500", "H -3.839 6.666 6.500", "Si -5.769 1.111 18.185", "Si -5.771 1.112 20.543", "Si -3.846 2.223 21.330", "Si -3.848 2.224 23.688", "Si -1.924 3.335 24.477", "Si -1.927 3.335 26.836", "Si -7.701 4.447 27.620", "Si -7.705 4.447 29.979", "Si -5.787 5.563 30.772", "Si -7.694 4.445 18.184", "Si -7.695 4.445 20.542", "Si -5.770 5.556 21.327", "Si -5.771 5.556 23.684", "Si -3.848 6.668 24.470", "Si -3.850 6.668 26.827", "Si -1.921 1.106 27.607", "Si -1.919 1.102 29.961", "Si -7.706 2.220 30.753", "Si -1.919 1.111 18.186", "Si -1.921 1.112 20.544", "Si -7.696 2.223 21.331", "Si -7.697 2.224 23.690", "Si -5.772 3.335 24.477", "Si -5.774 3.337 26.837", "Si -3.850 4.451 27.625", "Si -3.853 4.455 29.987", "Si -1.925 5.557 30.784", "Si -3.844 4.445 18.184", "Si -3.845 4.445 20.541", "Si -1.921 5.556 21.329", "Si -1.922 5.557 23.686", "Si -7.695 6.667 24.469", "Si -7.695 6.666 26.825", "Si -5.773 1.112 27.617", "Si -5.773 1.114 29.975", "Si -3.835 2.222 30.738", "Si -5.798 5.563 33.134", "Si -3.870 0.010 33.894", "Si -3.900 0.019 36.244", "Si -2.466 1.166 39.442", "Si -7.708 2.221 33.108", "Si -5.756 3.308 33.832", "Si -5.720 3.309 36.163", "Si -3.847 4.466 37.010", "Si -4.459 4.518 39.267", "Si -1.931 5.559 33.153", "Si -0.018 0.022 33.955", "Si -0.022 0.046 36.338", "Si -5.736 1.171 39.537", "Si -3.822 2.220 33.085", "Si -1.918 3.331 33.937", "Si -1.917 3.329 36.315", "Si -7.625 4.435 36.931", "Si -6.796 4.504 39.088", "Ni -0.251 4.511 40.892", "Ni -4.119 6.390 40.586", "Ni -2.935 6.154 42.953", "Ni -6.649 4.504 42.990", "Si -1.287 4.507 42.937", "Si -6.411 6.209 41.332", "Si -1.841 6.068 40.905", "Si -4.433 4.504 42.044", "Ni -4.482 4.506 44.382", "Ni -0.663 6.203 44.421", "Si -2.921 6.168 45.222", "Si -6.087 6.167 44.586", "Si -0.969 4.506 45.960", "Ni -0.275 1.161 40.704", "Ni -4.120 2.625 40.572", "Ni -2.932 2.857 42.950", "Ni -6.735 1.175 43.041", "Si -1.319 1.171 42.796", "Si -6.422 2.802 41.316", "Si -1.830 2.938 40.898", "Si -4.513 1.179 42.290", "Ni -4.459 1.173 44.488", "Ni -0.663 2.810 44.419", "Si -2.919 2.846 45.221", "Si -6.087 2.845 44.589", "Si -0.984 1.173 45.986", "Si -5.783 1.142 37.133", "Si -2.011 1.109 37.122", "Ni -7.106 6.168 46.731", "Ni -3.223 4.506 46.779", "Si -5.490 4.506 46.557", "Ni -0.964 4.506 48.223", "Ni -4.854 6.166 48.154", "Ni -3.620 6.172 50.486", "Ni -7.413 4.506 50.539", "Si -1.994 4.506 50.356", "Si -7.100 6.171 48.990", "Si -2.577 6.169 48.375", "Si -5.177 4.506 49.728", "Ni -5.131 4.506 51.980", "Ni -1.325 6.173 51.924", "Ni -0.077 6.173 54.255", "Ni -3.883 4.506 54.311", "Si -6.162 4.506 54.104", "Si -3.571 6.173 52.748", "Si -6.744 6.173 52.130", "Si -1.636 4.506 53.486", "Ni -7.107 2.845 46.732", "Ni -3.230 1.173 46.799", "Si -5.508 1.172 46.588", "Ni -0.968 1.173 48.227", "Ni -4.854 2.846 48.154", "Ni -3.620 2.840 50.486", "Ni -7.413 1.172 50.532", "Si -1.996 1.172 50.365", "Si -7.100 2.842 48.990", "Si -2.577 2.843 48.376", "Si -5.171 1.172 49.724", "Ni -5.131 1.172 51.980", "Ni -1.325 2.839 51.924", "Ni -0.077 2.839 54.255", "Ni -3.883 1.172 54.311", "Si -6.162 1.172 54.104", "Si -3.571 2.839 52.748", "Si -6.744 2.839 52.130", "Si -1.636 1.172 53.486"], "doped": ["Si -5.764 3.333 7.987", "Si -3.839 4.444 8.747", "Si -3.842 4.441 11.102", "Si -1.917 5.552 11.888", "Si -1.919 5.549 14.245", "Si -7.694 6.660 15.031", "Si -7.696 6.658 17.389", "Si -7.689 6.666 7.987", "Si -5.764 1.110 8.747", "Si -5.766 1.107 11.102", "Si -3.842 2.218 11.888", "Si -3.844 2.215 14.245", "Si -1.919 3.326 15.031", "Si -1.921 3.323 17.388", "Si -1.914 3.333 7.987", "Si -7.689 4.444 8.747", "Si -7.691 4.441 11.102", "Si -5.767 5.552 11.888", "Si -5.769 5.549 14.245", "Si -3.844 6.660 15.031", "Si -3.846 6.658 17.389", "Si -3.839 6.666 7.987", "Si -1.914 1.110 8.747", "Si -1.917 1.107 11.102", "Si -7.691 2.218 11.888", "Si -7.694 2.215 14.245", "Si -5.769 3.326 15.031", "Si -5.771 3.324 17.388", "H -5.764 3.333 6.492", "H -7.689 6.666 6.492", "H -1.914 3.333 6.492", "H -3.839 6.666 6.492", "Si -5.772 1.101 18.175", "Si -5.774 1.098 20.532", "Si -3.849 2.209 21.318", "Si -3.852 2.207 23.676", "Si -1.928 3.317 24.464", "Si -1.932 3.315 26.823", "Si -7.706 4.425 27.607", "Si -7.711 4.423 29.965", "Si -5.794 5.539 30.756", "Si -7.696 4.434 18.174", "Si -7.699 4.432 20.531", "Si -5.774 5.542 21.315", "Si -5.775 5.539 23.672", "Si -3.852 6.650 24.458", "Si -3.855 6.648 26.815", "Si -1.926 1.085 27.594", "Si -1.925 1.079 29.947", "Si -7.713 2.196 30.742", "Si -1.922 1.101 18.175", "Si -1.924 1.098 20.533", "Si -7.699 2.209 21.319", "Si -7.701 2.207 23.678", "Si -5.776 3.318 24.464", "Si -5.779 3.316 26.823", "Si -3.855 4.430 27.612", "Si -3.859 4.431 29.973", "Si -1.930 5.533 30.767", "Si -3.846 4.434 18.173", "Si -3.848 4.432 20.530", "Si -1.924 5.542 21.317", "Si -1.926 5.540 23.675", "Si -7.699 6.649 24.457", "Si -7.700 6.646 26.813", "Si -5.779 1.092 27.604", "Si -5.780 1.091 29.962", "Si -3.841 2.197 30.725", "Si -5.806 5.537 33.116", "Si -3.875 -0.020 33.875", "Si -3.906 -0.019 36.223", "Si -2.503 1.178 39.417", "Si -7.717 2.194 33.099", "Si -5.763 3.284 33.817", "Si -5.728 3.277 36.146", "Si -3.865 4.436 37.013", "Si -4.488 4.508 39.275", "Si -1.936 5.532 33.135", "Si -0.026 -0.007 33.942", "Si -0.031 0.012 36.325", "Si -5.727 1.192 39.496", "Si -3.830 2.192 33.072", "Si -1.928 3.306 33.924", "Si -1.935 3.300 36.303", "Si -7.639 4.396 36.913", "Si -6.836 4.491 39.077", "Ni -0.300 4.643 40.867", "Ni -4.156 6.417 40.566", "Ni -2.978 6.166 42.964", "Ni -6.662 4.584 43.011", "Si -1.292 4.536 42.923", "Si -6.369 6.220 41.350", "Si -1.957 6.062 40.908", "Si -4.441 4.486 42.045", "Ni -4.481 4.498 44.387", "Ni -0.673 6.203 44.437", "Si -2.926 6.171 45.229", "Si -6.075 6.167 44.628", "Si -0.971 4.502 45.960", "Ni -0.320 0.997 40.647", "Ni -4.068 2.617 40.557", "Ni -2.904 2.857 42.932", "Ni -6.741 1.105 43.077", "Si -1.311 1.151 42.779", "Al -6.520 2.818 41.299", "Si -1.741 2.920 40.872", "Si -4.533 1.212 42.292", "Ni -4.454 1.185 44.496", "Ni -0.663 2.811 44.398", "Si -2.914 2.850 45.208", "Si -6.094 2.849 44.554", "Si -0.984 1.182 45.984", "Si -5.785 1.107 37.103", "Si -2.022 1.077 37.105", "Ni -7.106 6.170 46.740", "Ni -3.224 4.502 46.781", "Si -5.489 4.501 46.561", "Ni -0.965 4.510 48.224", "Ni -4.855 6.169 48.155", "Ni -3.620 6.173 50.487", "Ni -7.414 4.505 50.540", "Si -1.995 4.508 50.358", "Si -7.100 6.173 48.998", "Si -2.581 6.170 48.373", "Si -5.178 4.508 49.730", "Ni -5.131 4.506 51.980", "Ni -1.325 6.173 51.924", "Ni -0.077 6.173 54.255", "Ni -3.883 4.506 54.311", "Si -6.162 4.506 54.104", "Si -3.571 6.173 52.748", "Si -6.744 6.173 52.130", "Si -1.636 4.506 53.486", "Ni -7.108 2.848 46.728", "Ni -3.228 1.184 46.801", "Si -5.507 1.181 46.590", "Ni -0.971 1.173 48.228", "Ni -4.857 2.848 48.157", "Ni -3.622 2.841 50.487", "Ni -7.416 1.175 50.534", "Si -1.998 1.173 50.368", "Si -7.101 2.842 48.989", "Si -2.578 2.847 48.380", "Si -5.172 1.173 49.727", "Ni -5.131 1.172 51.980", "Ni -1.325 2.839 51.924", "Ni -0.077 2.839 54.255", "Ni -3.883 1.172 54.311", "Si -6.162 1.172 54.104", "Si -3.571 2.839 52.748", "Si -6.744 2.839 52.130", "Si -1.636 1.172 53.486"]}, "notes_on_the_results": {"warnings": ["On some of the other sites r²SCAN's Fermi level reaches a band edge, which limits their shifts."]}, "run_times": ["r²SCAN relaxation in our DFT code, 28 runs (152 to 304 atoms): 184 to 548 s each on 16 vCPUs (AMD EPYC, Intel Xeon).", "search of the dopant's sites with the learned potential PET-MAD (152 atoms): 469 s on 16 vCPUs (Intel Xeon).", "r²SCAN single point in our DFT code, 32 runs (2 to 304 atoms): 3 to 619 s each on 16 vCPUs (AMD EPYC, Intel Xeon).", "HSE06 single point in our DFT code, 12 runs (152 atoms): 231 to 525 s each on 32 vCPUs (AMD EPYC).", "r²SCAN band edges of a bulk crystal in our DFT code, 2 runs (2 atoms): 5 s each on 16 vCPUs (AMD EPYC).", "HSE06 band edges of a bulk crystal in our DFT code (2 atoms): 7 s on 16 vCPUs (AMD EPYC)."]}